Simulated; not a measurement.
{"formula": "CaAgZn10", "space_group": "Pmmm", "property": "electric field gradients and quadrupole couplings", "method": {"name": "r²SCAN", "program": "dft", "known_error": "In our tests on 74 crystals, 83 quadrupole couplings of various elements lay typically 10% from the measured ones, and within 25% four times in five, though small ones can be far off."}, "notes": ["The gradients are for atoms at rest. Vzz is the tensor's principal value of largest size. A coupling is the size of eQVzz/h, for the isotope's tabulated quadrupole moment Q (Stone, IAEA, INDC(NDS)-0833, 2021). A site's number counts its element's sites in the structure's order."], "caution": "Some of these results are doubtful; see the notes after them.", "values": {"sites": {"Ca": {"Vzz_1e21_V_per_m2": 0.88, "asymmetry": 0.33, "isotope": "43Ca", "quadrupole_coupling_size_MHz": 0.868, "highest_NQR_line_MHz": 0.184}, "Ag": {"Vzz_1e21_V_per_m2": 3.29, "asymmetry": 0.09}, "Zn1": {"Vzz_1e21_V_per_m2": 6.33, "asymmetry": 0.05, "Vzz_axis": "along b", "isotope": "67Zn", "quadrupole_coupling_size_MHz": 18.7, "highest_NQR_line_MHz": 5.6}, "Zn2": {"Vzz_1e21_V_per_m2": -1.45, "asymmetry": 0.41, "Vzz_axis": "along b", "isotope": "67Zn", "quadrupole_coupling_size_MHz": 4.27, "highest_NQR_line_MHz": 1.24}, "Zn3": {"Vzz_1e21_V_per_m2": 2.44, "asymmetry": 0.79, "Vzz_axis": "along b", "isotope": "67Zn", "quadrupole_coupling_size_MHz": 7.2, "highest_NQR_line_MHz": 1.97}, "Zn4": {"Vzz_1e21_V_per_m2": -3.05, "asymmetry": 0.74, "Vzz_axis": "along a", "isotope": "67Zn", "quadrupole_coupling_size_MHz": 9.0, "highest_NQR_line_MHz": 2.49}, "Zn5": {"Vzz_1e21_V_per_m2": 3.49, "asymmetry": 0.07, "Vzz_axis": "at 61° to its shortest bond (to Zn)", "isotope": "67Zn", "quadrupole_coupling_size_MHz": 10.3, "highest_NQR_line_MHz": 3.09}}}, "structure": {"cell": {"a": 4.248, "b": 5.137, "c": 9.002}, "sites": [["Ca", "1a", 0, 0, 0], ["Ag", "1g", 0, 0.5, 0.5], ["Zn", "1d", 0.5, 0, 0.5], ["Zn", "1f", 0.5, 0.5, 0], ["Zn", "2q", 0, 0, 0.346], ["Zn", "2r", 0, 0.5, 0.1918], ["Zn", "4v", 0.5, 0.2443, 0.245]], "relaxed_in": "r²SCAN", "starting_structure": "a calculated one from the Alexandria database"}, "ground_state": {"method": "r²SCAN", "program": "dft", "energy_above_hull_meV_per_atom": 105, "magnetic_order": "none"}, "notes_on_the_results": {"notes": ["At Zn2, a coarser mesh of k-points changes the gradient by 16%.", "At Ca and Ag, a coarser mesh of k-points may change the gradient by up to a quarter, or by 0.04 × 10²¹ V/m² where it is small."]}, "run_times": {"this_property": ["r²SCAN single point with electric field gradients (12 atoms, 990 k-points): 43 s on 16 vCPUs (Intel Xeon).", "r²SCAN single point with electric field gradients (12 atoms, 448 k-points): 41 s on 4 vCPUs (Intel Xeon).", "Together these used 14 vCPU-minutes."]}}